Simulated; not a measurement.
{"material": "amorphous Ge₀.₆B₀.₄O₁.₈ on GaN", "family": "amorphous insulators on GaN and silicon carbide", "design": {"channel": "GaN", "host": "Ge", "guest": "B", "share": 0.4, "nitrogen": 0}, "what": "one periodic stack of amorphous Ge₀.₆B₀.₄O₁.₈ and GaN(0001), with two interfaces", "formula": "Ga120B18Ge27H18N120O90", "method": "Quenched from the melt with the learned potential PET-MAD, and partly relaxed in r²SCAN with the channel's inner planes held. The barriers use this stack's line-up, HSE06 edges for the channel, and dielectric-dependent PBE0 edges for the vibrating glass. The channel is two mirrored halves, whose backs are capped with hydrogen and face each other across a gap.", "check_against_measurements": {"summary": "Barriers for holes were compared with 18 photoemission values from three groups, mostly of simple oxides on GaN. A change of insulator within one group's values was 0.63 eV off, against 1.03 eV for predicting no change, but among the metal oxides alone it was hardly better than predicting no change. Barriers for electrons failed the same check (1.6 eV off, no better than no change), and oxynitrides, the interface's own dipole and the other properties are unchecked.", "properties": {"barrier for holes": {"bar": "missed, with an error in a change of 0.63 eV, where 0.5 was allowed and predicting no change gives 1.03", "least_change_taken_as_resolved": "0.65 eV"}}, "failed": {"barrier for electrons": "an error in a change of 1.63 eV, against a bar of 0.50 and 1.60 for predicting no change"}}, "known_limit": "Against 12 measured cases on GaN and SiC, ten of this method's conduction edges were within about 0.8 eV, as often high as low. MgO's was about 3 eV too low, and that of an oxide of Al and Ti 1.5 eV too high. So a change in the barrier for electrons between insulators was no better than predicting none.", "caveats": ["By our own rule, a cell is partly crystallised if its cations' strongest Bragg peak is over half a perfect crystal's. Glassy ones have 0.15 to 0.4 of it, and some lie between.", "The hybrid's gaps of these glasses can miss those of real films by about 2 eV either way. Silica's is 9.9 eV against a measured 8.9 (Afanas'ev and Stesmans, 2000), and MgO's barriers on GaN are 2.3 eV for holes and 0.1 for electrons, against a measured 1.2 and 2.8 (Supardan and colleagues, 2019)."], "quench_ps": 14.4, "partly_crystallised": false, "strongest_bragg_peak_of_the_cations": 0.223, "barriers_ev": {"electrons": 1.832, "holes": 2.861}, "r2scan_gap_at_one_k_point_ev": 2.424, "largest_force_left_ev_angstrom": 0.279, "structure_from_learned_potential": {"lattice_angstrom": [[9.567, 5.524, 0.0], [-9.567, 5.524, 0.0], [0.0, 0.0, 49.314]], "sites_fractional": [["Ga", 0.9991, 0.5034, 0.5684], ["Ga", 0.1732, 0.8393, 0.5696], ["Ga", 0.9994, 0.9977, 0.5639], ["Ga", 0.1675, 0.3388, 0.5671], ["Ga", 0.3344, 0.6673, 0.5693], ["Ga", 0.3396, 0.1703, 0.5671], ["Ga", 0.4995, 0.4993, 0.5679], ["Ga", 0.6669, 0.8331, 0.5681], ["Ga", 0.5066, 0.0023, 0.5703], ["Ga", 0.6703, 0.3348, 0.569], ["Ga", 0.8351, 0.6714, 0.5682], ["Ga", 0.8484, 0.1712, 0.5716], ["N", 0.1678, 0.6703, 0.5568], ["N", 0.339, 0.0032, 0.5554], ["N", 0.1685, 0.1682, 0.5571], ["N", 0.3337, 0.5012, 0.5547], ["N", 0.4992, 0.835, 0.5561], ["N", 0.5029, 0.3351, 0.5548], ["N", 0.6659, 0.6671, 0.5555], ["N", 0.8366, 0.0023, 0.5554], ["N", 0.6787, 0.1683, 0.5573], ["N", 0.8316, 0.5035, 0.5558], ["N", 0.0064, 0.8362, 0.5548], ["N", 0.0028, 0.3387, 0.5552], ["Ga", 0.1671, 0.6671, 0.5169], ["Ga", 0.3343, 0.9997, 0.5163], ["Ga", 0.1681, 0.1678, 0.5158], ["Ga", 0.3338, 0.5009, 0.5158], ["Ga", 0.4992, 0.8338, 0.5166], ["Ga", 0.501, 0.334, 0.5158], ["Ga", 0.6663, 0.6667, 0.5162], ["Ga", 0.8325, 0.0009, 0.5158], ["Ga", 0.6686, 0.1665, 0.5174], ["Ga", 0.8325, 0.5, 0.5163], ["Ga", 0.0012, 0.8326, 0.5155], ["Ga", 0.9993, 0.3336, 0.5162], ["N", 0.0, 0.5, 0.5033], ["N", 0.1667, 0.8333, 0.5033], ["N", 0.0, 0.0, 0.5033], ["N", 0.1667, 0.3333, 0.5033], ["N", 0.3333, 0.6667, 0.5033], ["N", 0.3333, 0.1667, 0.5033], ["N", 0.5, 0.5, 0.5033], ["N", 0.6667, 0.8333, 0.5033], ["N", 0.5, 0.0, 0.5033], ["N", 0.6667, 0.3333, 0.5033], ["N", 0.8333, 0.6667, 0.5033], ["N", 0.8333, 0.1667, 0.5033], ["Ga", 0.0, 0.5, 0.4636], ["Ga", 0.1667, 0.8333, 0.4636], ["Ga", 0.0, 0.0, 0.4636], ["Ga", 0.1667, 0.3333, 0.4636], ["Ga", 0.3333, 0.6667, 0.4636], ["Ga", 0.3333, 0.1667, 0.4636], ["Ga", 0.5, 0.5, 0.4636], ["Ga", 0.6667, 0.8333, 0.4636], ["Ga", 0.5, 0.0, 0.4636], ["Ga", 0.6667, 0.3333, 0.4636], ["Ga", 0.8333, 0.6667, 0.4636], ["Ga", 0.8333, 0.1667, 0.4636], ["N", 0.1667, 0.6667, 0.4506], ["N", 0.3333, 1.0, 0.4506], ["N", 0.1667, 0.1667, 0.4506], ["N", 0.3333, 0.5, 0.4506], ["N", 0.5, 0.8333, 0.4506], ["N", 0.5, 0.3333, 0.4506], ["N", 0.6667, 0.6667, 0.4506], ["N", 0.8333, 1.0, 0.4506], ["N", 0.6667, 0.1667, 0.4506], ["N", 0.8333, 0.5, 0.4506], ["N", 0.0, 0.8333, 0.4506], ["N", 1.0, 0.3333, 0.4506], ["Ga", 0.1667, 0.6667, 0.411], ["Ga", 0.3333, 1.0, 0.411], ["Ga", 0.1667, 0.1667, 0.411], ["Ga", 0.3333, 0.5, 0.411], ["Ga", 0.5, 0.8333, 0.411], ["Ga", 0.5, 0.3333, 0.411], ["Ga", 0.6667, 0.6667, 0.411], ["Ga", 0.8333, 1.0, 0.411], ["Ga", 0.6667, 0.1667, 0.411], ["Ga", 0.8333, 0.5, 0.411], ["Ga", 0.0, 0.8333, 0.411], ["Ga", 1.0, 0.3333, 0.411], ["N", 0.0, 0.5, 0.398], ["N", 0.1667, 0.8333, 0.398], ["N", 0.0, 0.0, 0.398], ["N", 0.1667, 0.3333, 0.398], ["N", 0.3333, 0.6667, 0.398], ["N", 0.3333, 0.1667, 0.398], ["N", 0.5, 0.5, 0.398], ["N", 0.6667, 0.8333, 0.398], ["N", 0.5, 0.0, 0.398], ["N", 0.6667, 0.3333, 0.398], ["N", 0.8333, 0.6667, 0.398], ["N", 0.8333, 0.1667, 0.398], ["Ga", 0.0, 0.5, 0.3583], ["Ga", 0.1667, 0.8333, 0.3583], ["Ga", 0.0, 0.0, 0.3583], ["Ga", 0.1667, 0.3333, 0.3583], ["Ga", 0.3333, 0.6667, 0.3583], ["Ga", 0.3333, 0.1667, 0.3583], ["Ga", 0.5, 0.5, 0.3583], ["Ga", 0.6667, 0.8333, 0.3583], ["Ga", 0.5, 0.0, 0.3583], ["Ga", 0.6667, 0.3333, 0.3583], ["Ga", 0.8333, 0.6667, 0.3583], ["Ga", 0.8333, 0.1667, 0.3583], ["N", 0.1667, 0.6667, 0.3453], ["N", 0.3333, 1.0, 0.3453], ["N", 0.1667, 0.1667, 0.3453], ["N", 0.3333, 0.5, 0.3453], ["N", 0.5, 0.8333, 0.3453], ["N", 0.5, 0.3333, 0.3453], ["N", 0.6667, 0.6667, 0.3453], ["N", 0.8333, 1.0, 0.3453], ["N", 0.6667, 0.1667, 0.3453], ["N", 0.8333, 0.5, 0.3453], ["N", 0.0, 0.8333, 0.3453], ["N", 1.0, 0.3333, 0.3453], ["H", 0.3333, 1.0, 0.3246], ["H", 0.1667, 0.1667, 0.3246], ["H", 0.3333, 0.5, 0.3246], ["H", 0.5, 0.8333, 0.3246], ["H", 0.6667, 0.6667, 0.3246], ["H", 0.6667, 0.1667, 0.3246], ["H", 0.8333, 0.5, 0.3246], ["H", 0.0, 0.8333, 0.3246], ["H", 1.0, 0.3333, 0.3246], ["Ga", 0.0083, 0.4918, 0.0005], ["Ga", 0.1698, 0.8287, 0.9978], ["Ga", 0.0026, 0.0015, 0.9991], ["Ga", 0.1634, 0.344, 0.0], ["Ga", 0.3338, 0.668, 0.0003], ["Ga", 0.3343, 0.1672, 0.9995], ["Ga", 0.4932, 0.4966, 0.0009], ["Ga", 0.6679, 0.8353, 0.0014], ["Ga", 0.4987, 0.9993, 0.0013], ["Ga", 0.665, 0.3305, 0.9981], ["Ga", 0.8336, 0.6686, 0.9984], ["Ga", 0.8325, 0.1644, 0.0031], ["N", 0.1645, 0.6628, 0.0134], ["N", 0.3315, 0.9973, 0.0129], ["N", 0.168, 0.1737, 0.0107], ["N", 0.3299, 0.5027, 0.0145], ["N", 0.503, 0.8358, 0.0134], ["N", 0.5012, 0.3336, 0.013], ["N", 0.6636, 0.6648, 0.0125], ["N", 0.8355, 0.9974, 0.0141], ["N", 0.6639, 0.1662, 0.0137], ["N", 0.8372, 0.4989, 0.0095], ["N", 0.0042, 0.8332, 0.0117], ["N", 0.9944, 0.3265, 0.0161], ["Ga", 0.1664, 0.6666, 0.0525], ["Ga", 0.3326, 0.9991, 0.0524], ["Ga", 0.1668, 0.168, 0.0517], ["Ga", 0.3326, 0.5005, 0.0531], ["Ga", 0.5004, 0.8336, 0.0529], ["Ga", 0.5004, 0.3331, 0.0523], ["Ga", 0.6662, 0.6662, 0.0524], ["Ga", 0.8341, 0.9996, 0.0531], ["Ga", 0.666, 0.167, 0.0529], ["Ga", 0.8339, 0.4997, 0.0513], ["Ga", 0.0012, 0.8333, 0.0516], ["Ga", 0.9998, 0.3329, 0.0542], ["N", 0.0, 0.5, 0.0656], ["N", 0.1667, 0.8333, 0.0656], ["N", 0.0, 0.0, 0.0656], ["N", 0.1667, 0.3333, 0.0656], ["N", 0.3333, 0.6667, 0.0656], ["N", 0.3333, 0.1667, 0.0656], ["N", 0.5, 0.5, 0.0656], ["N", 0.6667, 0.8333, 0.0656], ["N", 0.5, 0.0, 0.0656], ["N", 0.6667, 0.3333, 0.0656], ["N", 0.8333, 0.6667, 0.0656], ["N", 0.8333, 0.1667, 0.0656], ["Ga", 0.0, 0.5, 0.1053], ["Ga", 0.1667, 0.8333, 0.1053], ["Ga", 0.0, 0.0, 0.1053], ["Ga", 0.1667, 0.3333, 0.1053], ["Ga", 0.3333, 0.6667, 0.1053], ["Ga", 0.3333, 0.1667, 0.1053], ["Ga", 0.5, 0.5, 0.1053], ["Ga", 0.6667, 0.8333, 0.1053], ["Ga", 0.5, 0.0, 0.1053], ["Ga", 0.6667, 0.3333, 0.1053], ["Ga", 0.8333, 0.6667, 0.1053], ["Ga", 0.8333, 0.1667, 0.1053], ["N", 0.1667, 0.6667, 0.1183], ["N", 0.3333, 1.0, 0.1183], ["N", 0.1667, 0.1667, 0.1183], ["N", 0.3333, 0.5, 0.1183], ["N", 0.5, 0.8333, 0.1183], ["N", 0.5, 0.3333, 0.1183], ["N", 0.6667, 0.6667, 0.1183], ["N", 0.8333, 1.0, 0.1183], ["N", 0.6667, 0.1667, 0.1183], ["N", 0.8333, 0.5, 0.1183], ["N", 0.0, 0.8333, 0.1183], ["N", 1.0, 0.3333, 0.1183], ["Ga", 0.1667, 0.6667, 0.158], ["Ga", 0.3333, 1.0, 0.158], ["Ga", 0.1667, 0.1667, 0.158], ["Ga", 0.3333, 0.5, 0.158], ["Ga", 0.5, 0.8333, 0.158], ["Ga", 0.5, 0.3333, 0.158], ["Ga", 0.6667, 0.6667, 0.158], ["Ga", 0.8333, 1.0, 0.158], ["Ga", 0.6667, 0.1667, 0.158], ["Ga", 0.8333, 0.5, 0.158], ["Ga", 0.0, 0.8333, 0.158], ["Ga", 1.0, 0.3333, 0.158], ["N", 0.0, 0.5, 0.171], ["N", 0.1667, 0.8333, 0.171], ["N", 0.0, 0.0, 0.171], ["N", 0.1667, 0.3333, 0.171], ["N", 0.3333, 0.6667, 0.171], ["N", 0.3333, 0.1667, 0.171], ["N", 0.5, 0.5, 0.171], ["N", 0.6667, 0.8333, 0.171], ["N", 0.5, 0.0, 0.171], ["N", 0.6667, 0.3333, 0.171], ["N", 0.8333, 0.6667, 0.171], ["N", 0.8333, 0.1667, 0.171], ["Ga", 0.0, 0.5, 0.2107], ["Ga", 0.1667, 0.8333, 0.2107], ["Ga", 0.0, 0.0, 0.2107], ["Ga", 0.1667, 0.3333, 0.2107], ["Ga", 0.3333, 0.6667, 0.2107], ["Ga", 0.3333, 0.1667, 0.2107], ["Ga", 0.5, 0.5, 0.2107], ["Ga", 0.6667, 0.8333, 0.2107], ["Ga", 0.5, 0.0, 0.2107], ["Ga", 0.6667, 0.3333, 0.2107], ["Ga", 0.8333, 0.6667, 0.2107], ["Ga", 0.8333, 0.1667, 0.2107], ["N", 0.1667, 0.6667, 0.2236], ["N", 0.3333, 1.0, 0.2236], ["N", 0.1667, 0.1667, 0.2236], ["N", 0.3333, 0.5, 0.2236], ["N", 0.5, 0.8333, 0.2236], ["N", 0.5, 0.3333, 0.2236], ["N", 0.6667, 0.6667, 0.2236], ["N", 0.8333, 1.0, 0.2236], ["N", 0.6667, 0.1667, 0.2236], ["N", 0.8333, 0.5, 0.2236], ["N", 0.0, 0.8333, 0.2236], ["N", 1.0, 0.3333, 0.2236], ["H", 0.3333, 1.0, 0.2443], ["H", 0.1667, 0.1667, 0.2443], ["H", 0.3333, 0.5, 0.2443], ["H", 0.5, 0.8333, 0.2443], ["H", 0.6667, 0.6667, 0.2443], ["H", 0.6667, 0.1667, 0.2443], ["H", 0.8333, 0.5, 0.2443], ["H", 0.0, 0.8333, 0.2443], ["H", 1.0, 0.3333, 0.2443], ["O", 0.9498, 0.7874, 0.657], ["O", 0.6772, 0.0713, 0.862], ["Ge", 0.1036, 0.2298, 0.9012], ["Ge", 0.1699, 0.6194, 0.7626], ["O", 0.8309, 0.852, 0.914], ["O", 0.6764, 0.4225, 0.6995], ["O", 0.0942, 0.0411, 0.6293], ["O", 0.8611, 0.7411, 0.6021], ["Ge", 0.4386, 0.346, 0.8464], ["O", 0.237, 0.8298, 0.8167], ["O", 0.6962, 0.6409, 0.7986], ["Ge", 0.3593, 0.1858, 0.893], ["O", 0.0608, 0.7267, 0.8495], ["O", 0.1199, 0.4448, 0.6916], ["O", 0.6393, 0.2038, 0.715], ["O", 0.9257, 0.5277, 0.7054], ["O", 0.5608, 0.0019, 0.7771], ["O", 0.0319, 0.53, 0.6487], ["O", 0.1366, 0.9667, 0.7704], ["O", 0.4241, 0.7315, 0.6999], ["B", 0.9351, 0.6364, 0.8609], ["O", 0.4884, 0.3708, 0.8839], ["Ge", 0.1898, 0.3646, 0.6719], ["O", 0.6445, 0.606, 0.888], ["B", 0.7944, 0.4816, 0.7155], ["O", 0.2564, 0.0768, 0.729], ["O", 0.8374, 0.0998, 0.7613], ["O", 0.9325, 0.1829, 0.6052], ["O", 0.6943, 0.0862, 0.9167], ["O", 0.1755, 0.3511, 0.6058], ["O", 0.558, 0.7946, 0.9143], ["O", 0.1704, 0.5386, 0.8884], ["Ge", 0.343, 0.5048, 0.6189], ["Ge", 0.6528, 0.9301, 0.8417], ["O", 0.3756, 0.4532, 0.8374], ["O", 0.0859, 0.3006, 0.9317], ["O", 0.4609, 0.1412, 0.9129], ["O", 0.8921, 0.824, 0.7732], ["O", 0.4138, 0.6458, 0.8753], ["O", 0.935, 0.5942, 0.8873], ["O", 0.1905, 0.3245, 0.8724], ["O", 0.4923, 0.2166, 0.6802], ["O", 0.0536, 0.1429, 0.7422], ["O", 0.2437, 0.2793, 0.6946], ["Ge", 0.7634, 0.1662, 0.701], ["B", 0.456, 0.9552, 0.7582], ["O", 0.0577, 0.2585, 0.6478], ["O", 0.6147, 0.2969, 0.6044], ["B", 0.5038, 0.1698, 0.6071], ["O", 0.5282, 0.0223, 0.9612], ["O", 0.4164, 0.4642, 0.9673], ["B", 0.7563, 0.7561, 0.7819], ["O", 0.7604, 0.0023, 0.8136], ["Ge", 0.8183, 0.6716, 0.6347], ["Ge", 0.3141, 0.7249, 0.8184], ["Ge", 0.9994, 0.4873, 0.8977], ["O", 0.9149, 0.2148, 0.7193], ["B", 0.9339, 0.1505, 0.7413], ["Ge", 0.3727, 0.6709, 0.909], ["O", 0.3333, 0.6447, 0.606], ["Ge", 0.9737, 0.4486, 0.6798], ["O", 0.2442, 0.6527, 0.7309], ["B", 0.107, 0.7971, 0.8254], ["O", 0.6908, 0.9884, 0.696], ["O", 0.833, 0.9698, 0.6507], ["O", 0.1806, 0.8565, 0.6067], ["O", 0.2898, 0.7585, 0.9224], ["B", 0.0631, 0.3974, 0.9445], ["Ge", 0.8416, 0.8486, 0.9489], ["Ge", 0.6799, 0.84, 0.6354], ["Ge", 0.5247, 0.8846, 0.682], ["O", 0.2993, 0.0392, 0.6572], ["O", 0.8217, 0.4649, 0.798], ["B", 0.2776, 0.7596, 0.9507], ["O", 0.196, 0.8072, 0.9617], ["O", 0.6762, 0.8862, 0.6025], ["Ge", 0.6924, 0.0356, 0.9497], ["B", 0.9365, 0.5093, 0.6286], ["O", 0.3522, 0.7122, 0.9648], ["B", 0.0228, 0.8695, 0.7842], ["O", 0.6666, 0.6773, 0.643], ["O", 0.3556, 0.9906, 0.7606], ["O", 0.0005, 0.4659, 0.9331], ["O", 0.8317, 0.1707, 0.9661], ["O", 0.9591, 0.4764, 0.6039], ["O", 0.8276, 0.2815, 0.6734], ["B", 0.0476, 0.2606, 0.6201], ["Ge", 0.7018, 0.9715, 0.7799], ["O", 0.4371, 0.9776, 0.6832], ["Ge", 0.2686, 0.4996, 0.8601], ["O", 0.458, 0.8729, 0.7376], ["O", 0.4854, 0.8246, 0.8292], ["B", 0.6001, 0.2798, 0.6982], ["O", 0.4984, 0.0449, 0.6064], ["O", 0.1029, 0.4304, 0.9714], ["O", 0.5726, 0.3735, 0.8248], ["O", 0.206, 0.1519, 0.9092], ["O", 0.3364, 0.4839, 0.6537], ["O", 0.3131, 0.6784, 0.7842], ["Ge", 0.9813, 0.9596, 0.6578], ["B", 0.3746, 0.7528, 0.7237], ["Ge", 0.6778, 0.776, 0.8941], ["O", 0.7179, 0.8439, 0.8615], ["O", 0.8099, 0.5859, 0.848], ["O", 0.642, 0.308, 0.9609], ["O", 0.8043, 0.69, 0.9624], ["O", 0.3414, 0.1396, 0.9632], ["O", 0.6683, 0.8023, 0.7728], ["B", 0.5604, 0.4882, 0.9009], ["O", 0.8181, 0.5152, 0.636], ["B", 0.4346, 0.4872, 0.9408], ["O", 0.5343, 0.8375, 0.6493], ["Ge", 0.4927, 0.1651, 0.9483], ["O", 0.3446, 0.1662, 0.8572], ["B", 0.4131, 0.0776, 0.6735], ["Ge", 0.905, 0.5158, 0.7669], ["Ge", 0.2321, 0.0068, 0.6249], ["O", 0.0544, 0.6884, 0.7672], ["O", 0.3509, 0.5184, 0.9253], ["O", 0.0238, 0.8316, 0.8109], ["O", 0.3643, 0.1598, 0.6062], ["Ge", 0.1446, 0.1293, 0.7143], ["O", 0.8761, 0.3279, 0.8827], ["O", 0.6952, 0.88, 0.9621], ["Ge", 0.7302, 0.5267, 0.8168], ["O", 0.5337, 0.4652, 0.9276], ["O", 0.0274, 0.0081, 0.6912], ["O", 0.7789, 0.4919, 0.7429], ["B", 0.2462, 0.0083, 0.7532], ["O", 0.0204, 0.4474, 0.7634], ["O", 0.9883, 0.9908, 0.9619], ["O", 0.2072, 0.5637, 0.834], ["O", 0.9343, 0.1089, 0.8904], ["Ge", 0.8, 0.1496, 0.8878], ["O", 0.4711, 0.4806, 0.6043]]}, "structure_after_r2scan": {"lattice_angstrom": [[9.567, 5.524, 0.0], [-9.567, 5.524, 0.0], [0.0, 0.0, 49.314]], "sites_fractional": [["Ga", 0.9988, 0.4985, 0.57], ["Ga", 0.1736, 0.837, 0.569], ["Ga", 0.9929, 0.986, 0.5665], ["Ga", 0.1654, 0.3323, 0.567], ["Ga", 0.3344, 0.6632, 0.5695], ["Ga", 0.3376, 0.1658, 0.5678], ["Ga", 0.4981, 0.4951, 0.568], ["Ga", 0.6673, 0.8321, 0.5691], ["Ga", 0.5076, 0.9981, 0.5702], ["Ga", 0.6689, 0.3317, 0.5695], ["Ga", 0.8376, 0.6749, 0.5685], ["Ga", 0.8466, 0.1658, 0.5708], ["N", 0.1672, 0.6659, 0.5573], ["N", 0.3401, 0.0012, 0.5555], ["N", 0.1647, 0.1601, 0.5579], ["N", 0.3321, 0.4964, 0.5548], ["N", 0.4982, 0.8306, 0.556], ["N", 0.5014, 0.3307, 0.5551], ["N", 0.6645, 0.6643, 0.5561], ["N", 0.8354, 0.9974, 0.5553], ["N", 0.6779, 0.1661, 0.5573], ["N", 0.8326, 0.5025, 0.5571], ["N", 0.0079, 0.8319, 0.5538], ["N", 0.002, 0.3359, 0.5553], ["Ga", 0.1668, 0.6664, 0.5172], ["Ga", 0.3344, 0.9996, 0.5164], ["Ga", 0.1667, 0.1658, 0.5164], ["Ga", 0.3335, 0.5004, 0.5159], ["Ga", 0.4992, 0.8333, 0.5167], ["Ga", 0.5006, 0.3333, 0.516], ["Ga", 0.6661, 0.6666, 0.5165], ["Ga", 0.8329, 0.0002, 0.516], ["Ga", 0.6684, 0.1661, 0.5174], ["Ga", 0.8331, 0.5002, 0.517], ["Ga", 0.0013, 0.8329, 0.5152], ["Ga", 0.9994, 0.3337, 0.5162], ["N", 0.0, 0.5, 0.5033], ["N", 0.1667, 0.8333, 0.5033], ["N", 0.0, 0.0, 0.5033], ["N", 0.1667, 0.3333, 0.5033], ["N", 0.3333, 0.6667, 0.5033], ["N", 0.3333, 0.1667, 0.5033], ["N", 0.5, 0.5, 0.5033], ["N", 0.6667, 0.8333, 0.5033], ["N", 0.5, 0.0, 0.5033], ["N", 0.6667, 0.3333, 0.5033], ["N", 0.8333, 0.6667, 0.5033], ["N", 0.8333, 0.1667, 0.5033], ["Ga", 0.0, 0.5, 0.4636], ["Ga", 0.1667, 0.8333, 0.4636], ["Ga", 0.0, 0.0, 0.4636], ["Ga", 0.1667, 0.3333, 0.4636], ["Ga", 0.3333, 0.6667, 0.4636], ["Ga", 0.3333, 0.1667, 0.4636], ["Ga", 0.5, 0.5, 0.4636], ["Ga", 0.6667, 0.8333, 0.4636], ["Ga", 0.5, 0.0, 0.4636], ["Ga", 0.6667, 0.3333, 0.4636], ["Ga", 0.8333, 0.6667, 0.4636], ["Ga", 0.8333, 0.1667, 0.4636], ["N", 0.1667, 0.6667, 0.4506], ["N", 0.3333, 1.0, 0.4506], ["N", 0.1667, 0.1667, 0.4506], ["N", 0.3333, 0.5, 0.4506], ["N", 0.5, 0.8333, 0.4506], ["N", 0.5, 0.3333, 0.4506], ["N", 0.6667, 0.6667, 0.4506], ["N", 0.8333, 1.0, 0.4506], ["N", 0.6667, 0.1667, 0.4506], ["N", 0.8333, 0.5, 0.4506], ["N", 0.0, 0.8333, 0.4506], ["N", 1.0, 0.3333, 0.4506], ["Ga", 0.1667, 0.6667, 0.411], ["Ga", 0.3333, 1.0, 0.411], ["Ga", 0.1667, 0.1667, 0.411], ["Ga", 0.3333, 0.5, 0.411], ["Ga", 0.5, 0.8333, 0.411], ["Ga", 0.5, 0.3333, 0.411], ["Ga", 0.6667, 0.6667, 0.411], ["Ga", 0.8333, 1.0, 0.411], ["Ga", 0.6667, 0.1667, 0.411], ["Ga", 0.8333, 0.5, 0.411], ["Ga", 0.0, 0.8333, 0.411], ["Ga", 1.0, 0.3333, 0.411], ["N", 0.0, 0.5, 0.398], ["N", 0.1667, 0.8333, 0.398], ["N", 0.0, 0.0, 0.398], ["N", 0.1667, 0.3333, 0.398], ["N", 0.3333, 0.6667, 0.398], ["N", 0.3333, 0.1667, 0.398], ["N", 0.5, 0.5, 0.398], ["N", 0.6667, 0.8333, 0.398], ["N", 0.5, 0.0, 0.398], ["N", 0.6667, 0.3333, 0.398], ["N", 0.8333, 0.6667, 0.398], ["N", 0.8333, 0.1667, 0.398], ["Ga", 0.0, 0.5, 0.3583], ["Ga", 0.1667, 0.8333, 0.3583], ["Ga", 0.0, 0.0, 0.3583], ["Ga", 0.1667, 0.3333, 0.3583], ["Ga", 0.3333, 0.6667, 0.3583], ["Ga", 0.3333, 0.1667, 0.3583], ["Ga", 0.5, 0.5, 0.3583], ["Ga", 0.6667, 0.8333, 0.3583], ["Ga", 0.5, 0.0, 0.3583], ["Ga", 0.6667, 0.3333, 0.3583], ["Ga", 0.8333, 0.6667, 0.3583], ["Ga", 0.8333, 0.1667, 0.3583], ["N", 0.1667, 0.6667, 0.3453], ["N", 0.3333, 1.0, 0.3453], ["N", 0.1667, 0.1667, 0.3453], ["N", 0.3333, 0.5, 0.3453], ["N", 0.5, 0.8333, 0.3453], ["N", 0.5, 0.3333, 0.3453], ["N", 0.6667, 0.6667, 0.3453], ["N", 0.8333, 1.0, 0.3453], ["N", 0.6667, 0.1667, 0.3453], ["N", 0.8333, 0.5, 0.3453], ["N", 0.0, 0.8333, 0.3453], ["N", 1.0, 0.3333, 0.3453], ["H", 0.3333, 1.0, 0.3246], ["H", 0.1667, 0.1667, 0.3246], ["H", 0.3333, 0.5, 0.3246], ["H", 0.5, 0.8333, 0.3246], ["H", 0.6667, 0.6667, 0.3246], ["H", 0.6667, 0.1667, 0.3246], ["H", 0.8333, 0.5, 0.3246], ["H", 0.0, 0.8333, 0.3246], ["H", 1.0, 0.3333, 0.3246], ["Ga", 0.0076, 0.4931, 0.0007], ["Ga", 0.1676, 0.8295, 0.9981], ["Ga", 0.0028, 0.0042, 0.9999], ["Ga", 0.1629, 0.3453, 0.0002], ["Ga", 0.3327, 0.6702, 0.0004], ["Ga", 0.3321, 0.168, 1.0], ["Ga", 0.4911, 0.4959, 0.0009], ["Ga", 0.6673, 0.8372, 0.0015], ["Ga", 0.4972, 0.0016, 0.0011], ["Ga", 0.6635, 0.3316, 0.9979], ["Ga", 0.833, 0.671, 0.9979], ["Ga", 0.8314, 0.1661, 0.0029], ["N", 0.1642, 0.6645, 0.0137], ["N", 0.3299, 0.9977, 0.013], ["N", 0.1676, 0.1757, 0.0114], ["N", 0.3298, 0.5051, 0.0143], ["N", 0.5021, 0.8379, 0.0132], ["N", 0.5002, 0.3341, 0.0132], ["N", 0.6621, 0.6654, 0.0121], ["N", 0.8346, 0.9995, 0.0142], ["N", 0.6627, 0.1677, 0.0136], ["N", 0.8361, 0.5008, 0.0092], ["N", 0.0029, 0.8344, 0.0119], ["N", 0.9932, 0.3268, 0.0164], ["Ga", 0.1664, 0.6668, 0.0527], ["Ga", 0.3325, 0.9991, 0.0525], ["Ga", 0.1668, 0.1685, 0.0519], ["Ga", 0.3325, 0.5007, 0.0531], ["Ga", 0.5002, 0.834, 0.0529], ["Ga", 0.5003, 0.3332, 0.0524], ["Ga", 0.666, 0.6662, 0.0523], ["Ga", 0.834, 0.0001, 0.0532], ["Ga", 0.6658, 0.1672, 0.0528], ["Ga", 0.8337, 0.4999, 0.0512], ["Ga", 0.001, 0.8333, 0.0518], ["Ga", 0.9995, 0.3327, 0.0543], ["N", 0.0, 0.5, 0.0656], ["N", 0.1667, 0.8333, 0.0656], ["N", 0.0, 0.0, 0.0656], ["N", 0.1667, 0.3333, 0.0656], ["N", 0.3333, 0.6667, 0.0656], ["N", 0.3333, 0.1667, 0.0656], ["N", 0.5, 0.5, 0.0656], ["N", 0.6667, 0.8333, 0.0656], ["N", 0.5, 0.0, 0.0656], ["N", 0.6667, 0.3333, 0.0656], ["N", 0.8333, 0.6667, 0.0656], ["N", 0.8333, 0.1667, 0.0656], ["Ga", 0.0, 0.5, 0.1053], ["Ga", 0.1667, 0.8333, 0.1053], ["Ga", 0.0, 0.0, 0.1053], ["Ga", 0.1667, 0.3333, 0.1053], ["Ga", 0.3333, 0.6667, 0.1053], ["Ga", 0.3333, 0.1667, 0.1053], ["Ga", 0.5, 0.5, 0.1053], ["Ga", 0.6667, 0.8333, 0.1053], ["Ga", 0.5, 0.0, 0.1053], ["Ga", 0.6667, 0.3333, 0.1053], ["Ga", 0.8333, 0.6667, 0.1053], ["Ga", 0.8333, 0.1667, 0.1053], ["N", 0.1667, 0.6667, 0.1183], ["N", 0.3333, 1.0, 0.1183], ["N", 0.1667, 0.1667, 0.1183], ["N", 0.3333, 0.5, 0.1183], ["N", 0.5, 0.8333, 0.1183], ["N", 0.5, 0.3333, 0.1183], ["N", 0.6667, 0.6667, 0.1183], ["N", 0.8333, 1.0, 0.1183], ["N", 0.6667, 0.1667, 0.1183], ["N", 0.8333, 0.5, 0.1183], ["N", 0.0, 0.8333, 0.1183], ["N", 1.0, 0.3333, 0.1183], ["Ga", 0.1667, 0.6667, 0.158], ["Ga", 0.3333, 1.0, 0.158], ["Ga", 0.1667, 0.1667, 0.158], ["Ga", 0.3333, 0.5, 0.158], ["Ga", 0.5, 0.8333, 0.158], ["Ga", 0.5, 0.3333, 0.158], ["Ga", 0.6667, 0.6667, 0.158], ["Ga", 0.8333, 1.0, 0.158], ["Ga", 0.6667, 0.1667, 0.158], ["Ga", 0.8333, 0.5, 0.158], ["Ga", 0.0, 0.8333, 0.158], ["Ga", 1.0, 0.3333, 0.158], ["N", 0.0, 0.5, 0.171], ["N", 0.1667, 0.8333, 0.171], ["N", 0.0, 0.0, 0.171], ["N", 0.1667, 0.3333, 0.171], ["N", 0.3333, 0.6667, 0.171], ["N", 0.3333, 0.1667, 0.171], ["N", 0.5, 0.5, 0.171], ["N", 0.6667, 0.8333, 0.171], ["N", 0.5, 0.0, 0.171], ["N", 0.6667, 0.3333, 0.171], ["N", 0.8333, 0.6667, 0.171], ["N", 0.8333, 0.1667, 0.171], ["Ga", 0.0, 0.5, 0.2107], ["Ga", 0.1667, 0.8333, 0.2107], ["Ga", 0.0, 0.0, 0.2107], ["Ga", 0.1667, 0.3333, 0.2107], ["Ga", 0.3333, 0.6667, 0.2107], ["Ga", 0.3333, 0.1667, 0.2107], ["Ga", 0.5, 0.5, 0.2107], ["Ga", 0.6667, 0.8333, 0.2107], ["Ga", 0.5, 0.0, 0.2107], ["Ga", 0.6667, 0.3333, 0.2107], ["Ga", 0.8333, 0.6667, 0.2107], ["Ga", 0.8333, 0.1667, 0.2107], ["N", 0.1667, 0.6667, 0.2236], ["N", 0.3333, 1.0, 0.2236], ["N", 0.1667, 0.1667, 0.2236], ["N", 0.3333, 0.5, 0.2236], ["N", 0.5, 0.8333, 0.2236], ["N", 0.5, 0.3333, 0.2236], ["N", 0.6667, 0.6667, 0.2236], ["N", 0.8333, 1.0, 0.2236], ["N", 0.6667, 0.1667, 0.2236], ["N", 0.8333, 0.5, 0.2236], ["N", 0.0, 0.8333, 0.2236], ["N", 1.0, 0.3333, 0.2236], ["H", 0.3333, 1.0, 0.2443], ["H", 0.1667, 0.1667, 0.2443], ["H", 0.3333, 0.5, 0.2443], ["H", 0.5, 0.8333, 0.2443], ["H", 0.6667, 0.6667, 0.2443], ["H", 0.6667, 0.1667, 0.2443], ["H", 0.8333, 0.5, 0.2443], ["H", 0.0, 0.8333, 0.2443], ["H", 1.0, 0.3333, 0.2443], ["O", 0.9468, 0.7892, 0.6546], ["O", 0.6673, 0.0949, 0.861], ["Ge", 0.1033, 0.2808, 0.8985], ["Ge", 0.1674, 0.5897, 0.7647], ["O", 0.8379, 0.8776, 0.9145], ["O", 0.6464, 0.3796, 0.7057], ["O", 0.1159, 0.0571, 0.6357], ["O", 0.865, 0.7978, 0.5981], ["Ge", 0.4473, 0.3667, 0.8479], ["O", 0.2392, 0.8411, 0.8153], ["O", 0.7136, 0.6551, 0.8027], ["Ge", 0.3467, 0.2069, 0.8941], ["O", 0.0815, 0.7694, 0.8518], ["O", 0.1036, 0.4491, 0.6868], ["O", 0.6294, 0.1664, 0.7176], ["O", 0.8959, 0.4788, 0.7091], ["O", 0.5482, 0.9848, 0.7752], ["O", 0.9465, 0.5201, 0.6522], ["O", 0.1406, 0.9562, 0.7689], ["O", 0.4183, 0.6896, 0.7011], ["B", 0.9633, 0.6662, 0.8636], ["O", 0.4851, 0.3941, 0.8856], ["Ge", 0.1778, 0.3612, 0.6712], ["O", 0.655, 0.6267, 0.8876], ["B", 0.769, 0.4383, 0.7206], ["O", 0.2557, 0.0774, 0.7281], ["O", 0.8298, 0.0978, 0.7612], ["O", 0.9337, 0.1726, 0.6039], ["O", 0.6847, 0.0606, 0.9153], ["O", 0.1742, 0.346, 0.6057], ["O", 0.5555, 0.7849, 0.9175], ["O", 0.109, 0.4555, 0.8883], ["Ge", 0.3421, 0.4971, 0.6189], ["Ge", 0.6462, 0.9501, 0.8427], ["O", 0.3991, 0.4851, 0.8366], ["O", 0.0636, 0.2986, 0.9329], ["O", 0.4489, 0.1555, 0.9129], ["O", 0.895, 0.8238, 0.7725], ["O", 0.388, 0.6459, 0.8782], ["O", 0.9764, 0.6299, 0.8898], ["O", 0.2114, 0.331, 0.8686], ["O", 0.4771, 0.1753, 0.6829], ["O", 0.0504, 0.1354, 0.7444], ["O", 0.2245, 0.2754, 0.6952], ["Ge", 0.7525, 0.1335, 0.7018], ["B", 0.444, 0.9235, 0.7562], ["O", 0.047, 0.2567, 0.6471], ["O", 0.6153, 0.2868, 0.605], ["B", 0.5024, 0.1608, 0.6078], ["O", 0.5223, 0.0248, 0.9607], ["O", 0.4072, 0.4476, 0.9676], ["B", 0.764, 0.7607, 0.784], ["O", 0.7512, 0.0138, 0.8141], ["Ge", 0.8255, 0.7022, 0.6289], ["Ge", 0.3108, 0.7334, 0.8195], ["Ge", 0.9746, 0.4815, 0.9011], ["O", 0.9127, 0.1937, 0.7178], ["B", 0.9302, 0.1408, 0.7418], ["Ge", 0.3754, 0.6694, 0.9128], ["O", 0.3368, 0.6398, 0.6063], ["Ge", 0.9369, 0.4185, 0.6794], ["O", 0.2484, 0.5889, 0.7347], ["B", 0.1162, 0.8199, 0.8259], ["O", 0.6801, 0.9542, 0.6988], ["O", 0.8339, 0.9738, 0.6506], ["O", 0.1615, 0.8564, 0.6058], ["O", 0.2709, 0.7393, 0.9224], ["B", 0.0541, 0.4011, 0.9461], ["Ge", 0.8464, 0.862, 0.9494], ["Ge", 0.6759, 0.852, 0.6348], ["Ge", 0.5111, 0.8513, 0.6853], ["O", 0.3064, 0.9872, 0.656], ["O", 0.842, 0.4801, 0.8026], ["B", 0.2657, 0.7524, 0.9508], ["O", 0.1865, 0.8016, 0.9619], ["O", 0.6613, 0.8975, 0.6024], ["Ge", 0.6877, 0.0392, 0.9497], ["B", 0.9194, 0.511, 0.625], ["O", 0.3489, 0.7132, 0.9645], ["B", 0.0256, 0.8726, 0.7836], ["O", 0.6664, 0.6874, 0.6387], ["O", 0.3457, 0.9616, 0.754], ["O", 0.9973, 0.4793, 0.9363], ["O", 0.8237, 0.1777, 0.9659], ["O", 0.9808, 0.4688, 0.6067], ["O", 0.8029, 0.2447, 0.6734], ["B", 0.0445, 0.2563, 0.6193], ["Ge", 0.6969, 0.9698, 0.7805], ["O", 0.4191, 0.9386, 0.6904], ["Ge", 0.2726, 0.5033, 0.8581], ["O", 0.4432, 0.8236, 0.7397], ["O", 0.4787, 0.8304, 0.8318], ["B", 0.5805, 0.2384, 0.702], ["O", 0.492, 0.0342, 0.6063], ["O", 0.1025, 0.4352, 0.9725], ["O", 0.5907, 0.3929, 0.8292], ["O", 0.2001, 0.1898, 0.9097], ["O", 0.3306, 0.4739, 0.6538], ["O", 0.3086, 0.6684, 0.7869], ["Ge", 0.9798, 0.9614, 0.6594], ["B", 0.3687, 0.7008, 0.7258], ["Ge", 0.684, 0.7942, 0.8954], ["O", 0.7135, 0.8702, 0.8637], ["O", 0.8352, 0.6, 0.8515], ["O", 0.6333, 0.3102, 0.9607], ["O", 0.8092, 0.7015, 0.962], ["O", 0.332, 0.1353, 0.9638], ["O", 0.6717, 0.8026, 0.7755], ["B", 0.5668, 0.512, 0.9014], ["O", 0.8266, 0.5549, 0.6165], ["B", 0.4294, 0.4852, 0.9417], ["O", 0.5286, 0.8344, 0.651], ["Ge", 0.4833, 0.1681, 0.9481], ["O", 0.3525, 0.1874, 0.8582], ["B", 0.4028, 0.0353, 0.6763], ["Ge", 0.9055, 0.4997, 0.7698], ["Ge", 0.2341, 0.0013, 0.6263], ["O", 0.0579, 0.6674, 0.7647], ["O", 0.3354, 0.5068, 0.9268], ["O", 0.0276, 0.8449, 0.8109], ["O", 0.3641, 0.1541, 0.6075], ["Ge", 0.137, 0.1251, 0.7153], ["O", 0.8121, 0.3365, 0.8922], ["O", 0.6967, 0.8876, 0.9627], ["Ge", 0.7494, 0.5418, 0.8208], ["O", 0.5462, 0.4989, 0.9285], ["O", 0.0175, 0.9948, 0.6936], ["O", 0.7643, 0.4558, 0.7481], ["B", 0.2449, 0.9965, 0.7504], ["O", 0.0142, 0.4219, 0.7689], ["O", 0.9922, 0.0015, 0.9629], ["O", 0.2004, 0.5779, 0.8369], ["O", 0.9363, 0.1581, 0.8851], ["Ge", 0.7846, 0.1679, 0.8881], ["O", 0.4667, 0.4682, 0.6044]]}, "definitions": "The barrier for holes is the channel's valence edge less the insulator's, and that for electrons is the insulator's conduction edge less the channel's. By our own rule, the glass's valence edge passes over one filled level for every 20 anions, which in oxides usually puts it 0.2 to 0.7 eV under the highest, and with nitrogen can put it further. Its conduction edge passes over up to as many empty levels that are spread over fewer than ten atoms.", "run_times": ["r²SCAN and HSE06 on the channel's crystal (4 atoms): 11 s on 16 vCPUs (Intel Xeon).", "melt, quench and vibrations of the glass with PET-MAD, 6 runs (126 atoms): 2,141 to 2,274 s each on 4 vCPUs (AMD EPYC).", "r²SCAN relaxation of the glass in the DFT code, 6 runs (126 atoms): 242 to 1,157 s each on 16 vCPUs (AMD EPYC, Intel Xeon).", "levels of the glass in the DFT code, once with HSE06 and twice with dielectric-dependent PBE0, 6 runs (126 atoms): 483 to 1,275 s each on 16 vCPUs (AMD EPYC, Intel Xeon).", "melt and quench of the insulator on the channel with PET-MAD, 10 runs (303 atoms): 736 to 1,977 s each on 16 vCPUs (AMD EPYC, Intel Xeon).", "r²SCAN relaxation of the stack in the DFT code, 10 runs (393 atoms): 445 to 1,421 s each on 16 vCPUs (AMD EPYC, Intel Xeon)."]}